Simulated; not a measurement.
{"formula": "WPd6Au", "space_group": "P4/mmm", "property": "Mössbauer parameters", "of": {"nucleus": "197Au"}, "method": {"name": "r²SCAN", "program": "dft", "known_error": "Those of linear gold(I) were 11 to 38% too small, and those of square-planar gold(III) up to 1.9 mm/s off, most of all where the measured one is near zero."}, "notes": ["Spin–orbit coupling is left out, which can move the gradients at and beside W and Au. In our tests it moved some heavy elements' by next to nothing, and Bi's in Bi₂Se₃ by over half."], "structure": {"cell": {"a": 3.933, "c": 7.862}, "sites": [["W", "1a", 0, 0, 0], ["Pd", "1c", 0.5, 0.5, 0], ["Pd", "1d", 0.5, 0.5, 0.5], ["Pd", "4i", 0, 0.5, 0.2357], ["Au", "1b", 0, 0, 0.5]], "relaxed_in": "r²SCAN", "starting_structure": "a calculated one from the Open Quantum Materials Database"}, "values": {"sites": {"Au": {"isomer_shift_mm_per_s": null, "quadrupole_splitting_mm_per_s": 0.66, "Vzz_1e21_V_per_m2": 6.22, "asymmetry": 0, "Vzz_axis": "along c"}}}, "ground_state": {"method": "r²SCAN", "program": "dft", "energy_above_hull_meV_per_atom": 0, "magnetic_order": "none"}, "notes_on_the_results": {"notes": ["The parameters are for atoms at rest. Velocities are for the γ ray of 77.3 keV. The splitting has the sign of eQVzz, for the ground level's tabulated quadrupole moment Q of +547 mb (Stone, IAEA, INDC(NDS)-0833, 2021).", "At Au the isomer shift comes out as +1.72 mm/s.", "By Löwdin's projections in the DFT code, Au's d orbitals hold 9.74 electrons, and dxy + dx²−y² − (dxz + dyz)/2 − dz² is 0.00, with z along the axis of Vzz. These counts move charge from anions to cations, so they compare only between sites with like neighbours, and to about 0.03 electron. A positive imbalance makes Vzz more positive, but uneven p orbitals, which aren't counted, often outweigh it.", "The isomer shift is against a source in Pt, from the density at the nucleus by a straight line that is fitted to the measured shifts of 12 sites. It misses those by nearly a fifth of their range, so the shift isn't given as a value."]}, "run_times": {"this_property": ["r²SCAN single point with electric field gradients (8 atoms, 3,150 k-points): 45 s on 4 vCPUs (Intel Xeon).", "r²SCAN single point with electric field gradients on a coarser k-mesh as a check (8 atoms, 1,536 k-points): 63 s on 4 vCPUs (Intel Xeon).", "r²SCAN single point (8 atoms, 810 k-points): 25 s on 4 vCPUs (AMD EPYC).", "Together these used 8.9 vCPU-minutes."]}}